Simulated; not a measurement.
{"film": "amorphous In–Ga–Zn oxide (In:Ga:Zn = 4:1:1)", "defect": "one H in an oxygen vacancy", "method": "Plane-wave PAW DFT in VASP 6.6.1, with the potentials In_d, Ga_d_GW, Zn, O and H, at 450 eV, in a periodic amorphous cell of about 72 metal atoms, made self-consistent at the one k-point (¼, ¼, ¼). Each run begins with a rough one in PBEsol, which in a charged cell gives a BRMIX warning, as it starts from neutral atoms. Every run is a single point at a structure that r²SCAN relaxed in our DFT code, in a cell that a learned potential had quenched. A defect's structure is a minimum from a search about one site. It needn't be the lowest there, nor its charge the stable one. The cell has one defect for about 100 O, and a uniform background cancels any charge. Its O are matched to the perfect film's by the least movement, which also names any vacant site, and a distance from the defect is from the nearest of that site and its H. r²SCAN and LAK are meta-GGAs, and HSE06 is a screened hybrid. A quadrupole coupling, as NMR sees it, is C_Q = eQV_zz/h, where V_zz is the largest principal value in size of the electric field gradient at the nucleus, with the atoms at rest and no spin. η is that tensor's asymmetry, from 0 to 1, and near 1 the sign of C_Q means little. Q is 2.85783 for ²H, −25.58 for ¹⁷O, 772 for ¹¹⁵In, 107 for ⁷¹Ga and 122 for ⁶⁷Zn, in mb (Pyykkö, Mol. Phys. 116, 1328, 2018), the last good to 8%. The cores are frozen, so their polarisation is left out. The atoms described are any H, any hydroxyl's O, the nearest metal to any H on metal and, where electrons are trapped, the nearby metal or pair of metals whose spheres gain most s electrons in r²SCAN. Beside an H, those must also match the metals that hold the electrons in our DFT code. If that leaves no O or no metal, the most changed one is added, which is that within 4 Å whose 1s level the defect moves most, up or down. In, Ga and Zn count as bonded to O within 2.65, 2.35 and 2.5 Å, and to H within 2.45, 2.2 and 2.25, and H to O within 1.3.", "film's_making": "The film is modelled by 7 cubic, periodic and stoichiometric cells of 174 atoms, with no surface and no hydrogen of their own. A learned potential cooled each from a melt, at 10 K/ps from 1,900 to 700 K, at no pressure. 1 more of this film's cells was dropped for beginning to crystallise. r²SCAN relaxed the cells to zero pressure, though a cube keeps a shear stress of about 1 GPa, and aged them: it put a vacancy (neutral, and +2) or a proton at each O, or a hydride beside each metal atom, relaxed, undid that and relaxed again, and kept any form that was over 0.04 eV lower with no O–O or metal–metal bond. A wider search can still find lower ones. A sputtered or ALD film isn't made so, and its structure may differ.", "known_errors": "Against PySCF's r²SCAN with all electrons in 11 small molecules, the gradients at In, Ga and Zn were on average 10 to 12% too small with the usual potentials, and 2 to 4% with semicore ones, which free the next s and p shells. With either they were about 4% too small at O, and 3% too large at H. In four cells of amorphous InGaZnO₄, semicore potentials raised In's by 10%, Ga's by 9% and Zn's by 4%. No value here is corrected for that. In five defects' cells with the usual potentials, a cutoff of 600 eV or four k-points moved an element's in r²SCAN by under 1% on average. No larger cell was tried, and no second code has repeated a film.", "lab_check": "Against seven measured couplings of Zn, Ga and O in crystalline oxides and hydroxides, r²SCAN's median miss was 20%, which misses our bar of 15%, LAK's 20% and HSE06's 18%. r²SCAN's were 20 to 26% too small at three Ga, 43% at the one Zn, and up to 17% too large at three O. With semicore potentials, which we tried afterwards, its median miss was 18%. We found none at In or H, or in a film.", "series": "Quadrupole couplings: single H atoms in oxygen vacancies in amorphous In–Ga–Zn oxide (In:Ga:Zn = 4:1:1)", "cell": {"name": "cell 1, site 98, from a later search", "atoms_with_no_defect": "In48 Ga12 Zn12 O102", "side_Å": 13.16, "film's_density_g/cm³": 6.37}, "charge": "−1", "hydrogen_is": "H on metal", "metals_about_the_vacant_site_in_the_perfect_film": "In4", "atoms_within_4_Å_of_the_defect_or_described_below,_by_their_numbers_in_this_cell,_xyz_in_Å": "the vacant site: -0.99 2.32 0.03; H 173: 0.00 0.00 0.00; In 12: -0.08 -1.78 0.51; In 7: -2.14 0.84 0.49; In 0: 1.10 1.49 -0.72; In 23: -0.56 2.98 1.85; In 29: -1.70 3.50 -1.47; O 116: 1.18 -0.19 -2.12; O 153: -0.15 2.22 -2.36; O 105: 1.26 2.16 1.20; O 142: 0.91 -0.99 2.24; O 168: -2.09 -1.22 0.98; O 135: -2.19 0.11 -1.59; O 111: -3.78 2.13 0.72; O 123: -1.61 1.20 2.66; O 149: -2.51 4.89 -0.05; In 35: -0.75 0.20 -3.05; O 167: -0.13 5.00 1.58; O 118: 0.26 -3.07 -1.18; O 154: -3.40 2.68 -2.38; In 20: -0.32 -0.15 3.59; O 172: -0.65 5.08 -2.31; O 93: 3.05 1.91 -1.33; In 22: 1.25 -2.25 -2.93; O 148: 0.28 -3.59 1.52; In 21: -4.20 4.26 1.26; In 39: -4.81 2.06 -1.01", "about_this_form": ["This form is a minimum in r²SCAN, but not in HSE06. Relaxing it in HSE06 in our DFT code led to another structure, with a move of 0.8 Å and a formation energy about 0.1 eV lower. All values here, HSE06's included, are at r²SCAN's structure.", "In r²SCAN this form's highest filled level lies over the conduction edge or within 0.3 eV of it, so in a larger cell the band may take its electrons.", "Its H is bonded as at charge +1, and metals nearby trap the two further electrons. Except in Ga-rich films with no In, such forms nearly always lie over their site's form at +1 in HSE06, even with the Fermi level at the conduction edge.", "The film doesn't go back once this defect is undone, so its changes include a lasting rearrangement."], "nuclei": [{"nucleus": "²H of atom 173", "is": "an H on metal", "neighbours_(and_how_many_O_each_metal_has)": "In at 1.85 Å (4 O), In at 1.99 Å (4 O), In at 2.35 Å (4 O); nearest O at 2.44 and 2.61 Å", "C_Q_MHz": {"r²SCAN": 0.058, "LAK": 0.06, "HSE06": 0.06}, "η": {"r²SCAN": 0.37, "LAK": 0.36, "HSE06": 0.37}}, {"nucleus": "¹⁷O of atom 153", "is": "the most changed O within 4 Å", "neighbours_(and_how_many_O_each_metal_has)": "Ga at 2.04 Å (5 O), In at 2.19 Å (4 O), In at 2.20 Å (4 O), In at 2.21 Å (5 O)", "from_the_defect_Å": 2.54, "in_the_perfect_film": "Ga at 1.94 Å (5 O), In at 2.13 Å (5 O), In at 2.24 Å (5 O), In at 2.25 Å (5 O)", "moved_from_there_Å": 0.12, "in_the_perfect_film_in_r²SCAN": {"C_Q_MHz": 1.64, "η": 0.35}, "C_Q_MHz": {"r²SCAN": -2.69, "LAK": -2.53, "HSE06": -2.72}, "η": {"r²SCAN": 0.32, "LAK": 0.24, "HSE06": 0.4}}, {"nucleus": "¹¹⁵In of atom 12", "is": "the nearest metal to an H on metal", "neighbours": "O at 2.10, 2.13, 2.14 and 2.15 Å; H at 1.85 Å; nearest metal In at 3.15 Å", "from_the_defect_Å": 1.85, "in_the_perfect_film": "O at 2.13, 2.13, 2.13, 2.15 and 2.17 Å; nearest metal Zn at 3.18 Å", "moved_from_there_Å": 0.25, "in_the_perfect_film_in_r²SCAN": {"C_Q_MHz": 212, "η": 0.39}, "C_Q_MHz": {"r²SCAN": 237, "LAK": 235, "HSE06": 245}, "η": {"r²SCAN": 0.93, "LAK": 0.93, "HSE06": 0.94}}, {"nucleus": "¹¹⁵In of atom 23", "is": "a metal with a share of the trapped electrons", "neighbours": "O at 2.08, 2.10, 2.12 and 2.22 Å; nearest metal In at 2.99 Å", "from_the_defect_Å": 1.99, "in_the_perfect_film": "O at 2.06, 2.10, 2.11, 2.15 and 2.19 Å; nearest metal In at 3.21 Å", "moved_from_there_Å": 0.18, "s_electrons_gained_in_r²SCAN": 0.06, "in_the_perfect_film_in_r²SCAN": {"C_Q_MHz": 230, "η": 0.57}, "C_Q_MHz": {"r²SCAN": 170, "LAK": 168, "HSE06": 177}, "η": {"r²SCAN": 0.76, "LAK": 0.79, "HSE06": 0.79}}, {"nucleus": "¹¹⁵In of atom 7", "is": "a metal with a share of the trapped electrons", "neighbours": "O at 2.10, 2.12, 2.21 and 2.25 Å; H at 2.35 Å; nearest metal In at 2.99 Å", "from_the_defect_Å": 1.93, "in_the_perfect_film": "O at 2.06, 2.07, 2.12, 2.21 and 2.21 Å; nearest metal In at 3.15 Å", "moved_from_there_Å": 0.2, "s_electrons_gained_in_r²SCAN": 0.05, "in_the_perfect_film_in_r²SCAN": {"C_Q_MHz": -251, "η": 0.35}, "C_Q_MHz": {"r²SCAN": -211, "LAK": -204, "HSE06": -216}, "η": {"r²SCAN": 0.52, "LAK": 0.44, "HSE06": 0.45}}], "other_atoms_within_4_Å": {"columns": "the atom (and its neighbours), its distance from the defect in Å, C_Q in MHz in the perfect film in r²SCAN, the same here in r²SCAN, LAK and HSE06, and η here in r²SCAN", "rows": ["In 0 (4 O and 1 H, was 5 O) 1.99 282 281 276 296 0.65", "In 29 (4 O, was 5 O) 2.04 -87 193 180 197 0.33", "O 116 (In4, was In3) 2.44 4.42 2.97 2.76 3.13 0.52", "O 105 (In3) 2.54 4.76 5.67 5.13 5.92 0.40", "O 142 (In3) 2.61 5.31 4.44 4.12 4.63 0.93", "O 168 (In2Ga) 2.61 5.74 5.10 4.78 5.32 0.26", "O 135 (In2Ga) 2.70 4.92 6.17 5.73 6.37 0.24", "O 111 (In3) 2.88 5.60 5.51 5.12 5.87 0.28", "O 123 (In4) 2.92 -1.53 2.45 2.29 2.53 0.52", "O 149 (In4) 3.00 2.61 -2.30 -2.10 2.31 0.93", "In 35 (5 O) 3.14 266 235 232 247 0.42", "O 167 (In4) 3.21 2.08 -2.37 -2.12 -2.45 0.76", "O 118 (In3Zn) 3.29 2.28 3.01 2.89 3.10 0.42", "O 154 (In3) 3.43 6.51 6.29 5.82 6.58 0.25", "In 20 (4 O) 3.61 -256 -261 -256 -277 0.79", "O 172 (In2Ga) 3.64 4.95 5.09 4.77 5.31 0.17", "O 93 (In2Zn2) 3.84 1.76 2.19 2.06 2.22 0.59", "In 22 (6 O, was 5 O) 3.90 226 -203 -202 -216 0.49", "O 148 (In3Zn) 3.91 1.82 2.39 2.22 2.46 0.59", "In 21 (6 O) 3.95 126 109 108 113 0.06", "In 39 (5 O, was 4 O) 3.97 210 233 233 244 0.88"]}, "run_times": ["r²SCAN ground state, with core levels and field gradients, in VASP, 2 runs (174 atoms): 475 to 795 s each on 16 vCPUs (AMD EPYC, Intel Xeon).", "LAK ground state, with core levels and field gradients, in VASP (174 atoms): 956 s on 16 vCPUs (AMD EPYC).", "HSE06 ground state, with core levels and field gradients, in VASP (174 atoms): 3,083 s on 16 vCPUs (Intel Xeon)."]}